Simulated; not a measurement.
{"formula": "PaCl3", "space_group": "Cmcm", "property": "a calculation that gave no result", "of": {"calculation": "a calculation of field gradients", "settings": {"element": "Cl", "spin_orbit": false}}, "method": {"name": "a calculation of field gradients, for the crystal as relaxed in r²SCAN+rVV10", "program": "dft"}, "notes": ["The remaining notes are on the crystal's structure and ground state.", "Few compounds of Pa have been made, so a missing competing phase is likelier than usual.", "A partly filled 5f shell has several states in r²SCAN, and a calculation can end in one that is up to 0.1 eV per atom above the lowest, with another gap and another ranking of the magnetic orders.", "r²SCAN puts the filled 5f levels of protactinium too high and the empty ones too low, so the real gap may be much wider than r²SCAN's, as it was by 1.5 to 2 eV in our tests of three dioxides.", "The ground state's two gaps alone don't show whether spin–orbit coupling has inverted the bands.", "r²SCAN+rVV10 can choose the wrong magnetic order, or give one to a crystal that really has none."], "caution": "The crystal's structure or ground state is in some doubt; see the notes after the results.", "structure": {"cell": {"a": 8.827, "b": 14.171, "c": 3.714}, "sites": [["Pa", "4c", 0, 0.2417, 0.25], ["Cl", "4c", 0, 0.8995, 0.25], ["Cl", "8g", 0.1868, 0.6556, 0.25]], "relaxed_in": "r²SCAN+rVV10", "starting_structure": "a calculated one from the Alexandria database"}, "ground_state": {"method": "r²SCAN+rVV10", "program": "dft", "energy_above_hull_meV_per_atom": 34, "magnetic_order": "antiferromagnetic"}, "notes_on_the_results": {"notes": ["The electrons settled in another state when they were calculated again.", "The remaining notes are on the crystal's structure and ground state.", "The crystal lies 34 meV per atom above another structure of this formula, one built by analogy with a form of CeCl₃, in space group P6_3/m.", "The ground state's moments on protactinium are the spins alone, without the orbital moments that spin–orbit coupling brings. The real moments on protactinium, and their order, may be quite different, or they may vanish."]}, "run_times": {"this_calculation": ["r²SCAN+rVV10 single point with electric field gradients, 2 runs (16 atoms, 84 k-points, spin-polarised): 29 to 39 s each on 16 vCPUs (Intel Xeon)."]}}